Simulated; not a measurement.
{"title": "HCl breaking the last Ge–Ge back bond of (*Ge)GeF₃, on Ge(100)-(2×1), with one H on each dimer atom (after 2 HF)", "sort": "cleavage of the last back bond", "process": "chemical etching, by neutral molecules or atoms in a vacuum, with no ions, light or solvent", "equation": "(*Ge)GeF₃ + HCl(g) → *GeH + GeClF₃(g)", "notation": "A star marks an atom that is bound to the rest of the solid, a dot a dangling bond, and (g) one molecule or atom in the gas.", "surface": "Ge(100)-(2×1), with one H on each dimer atom. On the reacting Ge atom, F took the place of H. The surface had already been through (*Ge)₂(*GeH)GeF + HF(g) → (*Ge)₂GeF₂ + *GeH₂. Then came (*Ge)₂GeF₂ + HF(g) → (*Ge)GeF₃ + *GeH. Each earlier step gave the lowest such product that a search found, whatever its barrier.", "molecules": ["HCl, hydrogen chloride"], "series": [{"series": "A molecule breaks one of a surface atom's bonds (the proton's relay: none; the surface: Ge(100)-(2×1), with one H on each dimer atom; the site: 1; the bond: to *Ge (a back bond); the atom's end groups: F₃; the atom's bonds to the solid: 1; the earlier steps: 2 × HF)", "what_changes": "the etchant", "here": "HCl"}, {"series": "A molecule breaks one of a surface atom's bonds (the etchant: HCl; the proton's relay: none; the atom's end groups: F₃; the atom's bonds to the solid: 1; the earlier steps: 2 × HF; the kind of bond: one to the solid)", "what_changes": "the surface and its site", "here": "Ge(100)-(2×1), with one H on each dimer atom; site 1; (*Ge)GeF₃; bond to *Ge (a back bond)"}, {"series": "A molecule breaks one of a surface atom's bonds (the etchant: HCl; the proton's relay: none; the surface: Ge(100)-(2×1), with one H on each dimer atom; the site: 1; the atom's end groups at first: F; the kind of bond: one to the solid; the earlier steps' gas: HF)", "what_changes": "the number of earlier steps on that atom, and where an atom has unlike bonds the one that breaks", "here": "2, (*Ge)GeF₃, bond to *Ge (a back bond)"}], "method": {"slab": "The slab was cut from the bulk crystal, with 7 atomic layers and an H-capped back. The lowest 2 layers and their H are held. For this record DFT relaxed all but the 32 held atoms of the slab's 84 (Ge₅₆H₂₅F₃), in a periodic cell of 11.31 by 11.31 Å at 90° (1.28 nm²) that is 27.5 Å high. The cell's sides and the held atoms' places were set beforehand, with our DFT code, another plane-wave PAW code.", "dft": "Plane-wave PAW DFT in VASP 6.6.1, with a cutoff of 500 eV, a 2×2 mesh of k-points shifted from Γ by 0.5 and 0.5 of a step, Gaussian smearing of 0.01 eV and a dipole correction. Each gas is one molecule in a box, at the same cutoff. The PAW datasets are VASP's Cl_h, F_GW_new, Ge_GW, Ge_d and H_GW, whose projectors are applied in real space on slabs. Of an element's two, the one with the d shell as valence is for its atoms in the bonds that the search named, those that leave, those bound to N, O or F before the step, and a gas's. Structures were converged on r²SCAN+rVV10's own forces, to 0.045 eV/Å unless a doubt says otherwise, by our optimiser, in which a learned potential only chooses the next point. Each energy is then a single point from a fresh start, with its total moment held at a whole number. Where a closed shell on a slab had orbitals that polarise easily, or a narrow gap, a start with opposed moments was tried too, and a triplet if that won, if the gap was narrow or, in r²SCAN+rVV10, if one atom had filled and empty levels close together. A molecule with a small gap was tried at other total moments. Other methods began from r²SCAN+rVV10's moments, and on a slab kept an open shell's total. The lowest state is given, and that search can miss a lower one. The values in HSE06-D3(BJ), rev-vdW-DF2 and RPBE are such single points on r²SCAN+rVV10's structures, and not those methods' own minima or saddles. RPBE has no dispersion term, so can put a state that dispersion binds, as it does a large adsorbed molecule, far too high. Short launches in RPBE start each run, seed its spins, and print the charges of r²SCAN+rVV10's orbitals, which they then hold still. Their energies and forces, of which VASP can warn, aren't used. HSE06's exact exchange is on VASP's coarser grid (PRECFOCK = Fast), which by an estimate puts about 1% of such cases off by 0.02 to 0.05 eV, or over 10% of a small value.", "search": "Paths were searched with the potential PET-MAD (PET-MAD-S 1.6, learned from r²SCAN without spin), with D3(BJ) added. From 1 choice of reacting atoms it relaxed 96 poses with the bonds half made, tried to climb from 2 of them to saddles, and drove the bonds from 10 other starts, and found 9 paths, repeats included. 3 of the lowest paths were then tried in DFT. The record gives one that runs downhill from the gas if there is one, and otherwise the lowest, preferring those without side reactions. Each saddle has a negative curvature in DFT, and was followed down on both sides. A lower path, or another reaction altogether, may exist. Any barrier between the gas and the path's start wasn't searched for in DFT. Beside those counts, a second search from 21 new starts, with another learned potential, offered DFT two further paths. The lowest product was also sought by a second search, from new starts.", "clusters": "A value “on a cluster” is the slab's in HSE06-D3(BJ), plus the named method's less HSE06-D3(BJ)'s on H14ClF3Ge8, which is cut from each structure around the reacting atoms, with H on its 11 cut bonds. A gas is its own cluster. Those runs are PySCF's, all-electron and scalar-relativistic (X2C), with density fitting and no counterpoise correction. The functionals are in x2c-TZVPPall with added diffuse functions, and the VV10 and rVV10 terms are evaluated on densities that were converged without them. Whatever the cluster leaves out, such as most of a molecule's binding by dispersion, stays the hybrid's. As a test of the cut, the change from r²SCAN+rVV10 to HSE06-D3(BJ) in the barrier differs by 0.01 eV between cluster and slab, or 1% of that value. In six steps of deposition, ωB97M-V's values on a cluster lay a mean 0.07 eV (6%) from its values on the whole slab in our DFT code, mostly binding more, and 0.19 eV (25%) for one adsorption.", "zero_point_terms": "They are harmonic, from the vibrations of 11 atoms at and around the reacting bonds, with all the others held. DFT's are from central differences of 0.03 Å, which soften the turning of an X–H, so that a free H₂'s or HF's reads up to about 200i cm⁻¹. "}, "known_errors": ["Where 17 saddles from the same search were set against experiments, mostly for small molecules on silicon and metals, r²SCAN+rVV10's energy from the gas was off by 0.38 eV on average (70% of their mean size), and too low in 16. Against seven measured activation energies of eliminations from silanes, halodisilanes and germanes in the gas, r²SCAN+rVV10 with zero-point terms was off by 0.18 eV on average (8%), and missed our mark on the changes between like reactions (0.28 eV off, or about 100% of their mean size). On those molecules ωB97M-V (7%) and CCSD(T) (5%) met our marks. The highest step of one atom's removal didn't predict the measured activation energies of eight whole etches of Si and SiO₂, and missed our mark. Three of those, all by halogens or their atoms, had a stage for which no path to a stable product was found, and the other five were off by 0.8 eV on average (about 80%). These checks, and any counts of repeated searches, are from calculations in our DFT code, another code. The quickest 26 of 28 steps that were searched afresh in both codes had the same sort of outcome, though in one a search found only a part of the path. Their r²SCAN+rVV10 barriers and other energies differed by a mean 0.018 eV (under 2%), and by at most 0.05 eV but for two reaction energies (0.13 and 0.28 eV), whose searches probably found different products. The other 2 weren't compared.", "In a random 44 steps with a whole barrier, a harder search from another seed moved that by a mean 0.04 eV (3%), and lowered no highest saddle by over 0.05 eV, but in two it found only a barrier 0.3 or 0.5 eV (5 or 48%) higher. Of eight with a partial or stray path, it lowered one by 1.05 eV (75% of those barriers' mean). Of 11 with no barrier, it gave a saddle in one. ", "Energies are electronic ones, extrapolated to no smearing, with no zero-point, thermal or entropy terms and no spin–orbit coupling. They hold for this slab and coverage, and the slab's size wasn't varied for this case.", "A surface that earlier steps prepared may not be in its lowest form. ", "The earlier steps leave the group in a pit, where its neighbours' new atoms can press on it, and its leaving relieves that strain. "], "doubts": ["Some of these results are doubtful; see the notes after them."], "reacting_bonds": {"mechanism_searched": "The reacting Ge atom gains Cl, and the Ge atom from which it parts gains H.", "site_and_mechanism": "directly", "bonds_to_form": ["Ge49–Cl85", "Ge41–H86"], "bonds_to_break": ["Cl85–H86", "Ge49–Ge41"]}, "outcome": "Two saddles were found on the path. The step's largest rise is from the adsorbed complex to the products apart.", "values": [{"quantity": "barrier, with further reactions", "definition": "The energy of saddle 1 less that of the adsorbed complex. It's the path's largest rise from a minimum to a later saddle. The path itself starts 0.07 eV above the latter, and no barrier between those two was calculated. It isn't that of the equation as written, since other bonds have changed too (in saddle 1, Ge56–H86 formed, and Ge41–Ge56 parted or parting).", "eV": {"r²SCAN+rVV10": 1.66, "HSE06-D3(BJ)": 1.85, "rev-vdW-DF2": 1.55, "RPBE": 1.93, "ωB97M-V on a cluster": 2.06}, "agreement": "The slab's 3 methods with dispersion span 0.30 eV, or 18% of r²SCAN+rVV10's value.", "zero_point_term_to_add_eV": {"r²SCAN+rVV10": -0.08}}, {"quantity": "saddle's energy from the gas, with further reactions", "definition": "The energy of saddle 1 less that of the reactants apart. It's negative where the saddle lies below the gas's level. It isn't that of the equation as written, since other bonds have changed too (in saddle 1, Ge56–H86 formed, and Ge41–Ge56 parted or parting).", "eV": {"r²SCAN+rVV10": 1.36, "HSE06-D3(BJ)": 1.55, "rev-vdW-DF2": 1.27, "RPBE": 1.94, "ωB97M-V on a cluster": 1.78}, "agreement": "The slab's 3 methods with dispersion agree on the sign, and span 0.28 eV, or 21% of r²SCAN+rVV10's value. RPBE, without dispersion, has the same sign as r²SCAN+rVV10.", "zero_point_term_to_add_eV": {"r²SCAN+rVV10": -0.04}}, {"quantity": "reverse barrier, with further reactions", "definition": "The energy of saddle 1 less that of intermediate 1. It's the largest such rise on the way back from the path's end. Another of the path's saddles or minima, which is less sure or has reacted further, would give 0.92 eV in RPBE. It isn't that of the equation as written, since other bonds have changed too (in saddle 1, Ge56–H86 formed, and Ge41–Ge56 parted or parting).", "eV": {"r²SCAN+rVV10": 0.61, "HSE06-D3(BJ)": 0.63, "rev-vdW-DF2": 0.53, "RPBE": 0.56, "ωB97M-V on a cluster": 0.84}, "agreement": "The slab's 3 methods with dispersion span 0.10 eV, or 16% of r²SCAN+rVV10's value.", "zero_point_term_to_add_eV": {"r²SCAN+rVV10": -0.07}}, {"quantity": "largest rise, with further reactions", "definition": "Each method's own largest rise from one state to a later one, between the reactants and the products, among the states that it calculated. In r²SCAN+rVV10 it's from the adsorbed complex to the products apart. In r²SCAN+rVV10 its surface after the step lies 1.15 eV above the lowest product found, so a better way to the gas may need up to that much less. It isn't that of the equation as written, since other bonds have changed too (in the surface after the step, Ge56–H86 formed, and Ge41–Ge56 parted).", "eV": {"r²SCAN+rVV10": 1.76, "HSE06-D3(BJ)": 1.85, "rev-vdW-DF2": 1.57, "RPBE": 1.94, "ωB97M-V on a cluster": 2.06}, "agreement": "The slab's 3 methods with dispersion span 0.28 eV, or 16% of r²SCAN+rVV10's value.", "zero_point_term_to_add_eV": {"r²SCAN+rVV10": -0.04}}, {"quantity": "adsorption energy", "definition": "The energy of the adsorbed complex less that of the reactants apart. It's negative where the gas binds, before it reacts. Only places near the reacting sites were searched.", "eV": {"r²SCAN+rVV10": -0.29, "HSE06-D3(BJ)": -0.3, "rev-vdW-DF2": -0.27, "RPBE": 0.01, "ωB97M-V on a cluster": -0.27}, "agreement": "The slab's 3 methods with dispersion agree on the sign, and span 0.03 eV, or 10% of r²SCAN+rVV10's value.", "zero_point_term_to_add_eV": {"r²SCAN+rVV10": 0.04}}, {"quantity": "reaction energy, with further reactions", "definition": "The energy of the products apart less that of the reactants apart. It's negative where the step releases energy. The surface after was relaxed from this path's end, and may not be in its lowest form. It isn't that of the equation as written, since other bonds have changed too (in the surface after the step, Ge56–H86 formed, and Ge41–Ge56 parted).", "eV": {"r²SCAN+rVV10": 1.46, "HSE06-D3(BJ)": 1.5, "rev-vdW-DF2": 1.29, "RPBE": 0.73, "ωB97M-V on a cluster": 1.43}, "agreement": "The slab's 3 methods with dispersion agree on the sign, and span 0.21 eV, or 14% of r²SCAN+rVV10's value. RPBE, without dispersion, has the same sign as r²SCAN+rVV10.", "zero_point_term_to_add_eV": {"r²SCAN+rVV10": 0.01}}, {"quantity": "reaction energy to the lowest product found", "definition": "The same equation's energy, to the lowest product of a separate search over sites and conformers, which a learned potential proposed and DFT relaxed. No path to that product was calculated. This case's series take this value. Its route or site: directly. In it Ge41 is bonded to H86, Ge56, Ge36 and Ge33; H86 is bonded to Ge41.", "eV": {"r²SCAN+rVV10": 0.32, "HSE06-D3(BJ)": 0.33, "rev-vdW-DF2": 0.4, "RPBE": -0.19}, "agreement": "The slab's 3 methods with dispersion agree on the sign, and span 0.08 eV, or 25% of r²SCAN+rVV10's value. RPBE, without dispersion, has the opposite sign to r²SCAN+rVV10."}, {"quantity": "reaction energy before anything leaves, with further reactions", "definition": "The energy of the path's end less that of the reactants apart. It isn't that of the equation as written, since other bonds have changed too (in the path's end, Ge56–H86 formed, and Ge41–Ge56 parted).", "eV": {"r²SCAN+rVV10": 1.03, "HSE06-D3(BJ)": 1.05, "rev-vdW-DF2": 0.93, "RPBE": 1.02, "ωB97M-V on a cluster": 1.01}, "agreement": "The slab's 3 methods with dispersion agree on the sign, and span 0.12 eV, or 12% of r²SCAN+rVV10's value. RPBE, without dispersion, has the same sign as r²SCAN+rVV10.", "zero_point_term_to_add_eV": {"r²SCAN+rVV10": 0.02}}, {"quantity": "desorption energy of what leaves, with further reactions", "definition": "The energy of the products apart less that of the path's end. It includes the surface's relaxation afterwards, and no barrier to it was searched for. In r²SCAN+rVV10 its surface after the step lies 1.15 eV above the lowest product found, so a better way to the gas may need up to that much less. It isn't that of the equation as written, since other bonds have changed too (in the surface after the step, Ge56–H86 formed, and Ge41–Ge56 parted; in the path's end, Ge56–H86 formed, and Ge41–Ge56 parted).", "eV": {"r²SCAN+rVV10": 0.43, "HSE06-D3(BJ)": 0.45, "rev-vdW-DF2": 0.37, "RPBE": -0.28, "ωB97M-V on a cluster": 0.43}, "agreement": "The slab's 3 methods with dispersion agree on the sign, and span 0.08 eV, or 19% of r²SCAN+rVV10's value. RPBE, without dispersion, has the opposite sign to r²SCAN+rVV10.", "zero_point_term_to_add_eV": {"r²SCAN+rVV10": -0.01}}], "notes": ["Where two minima follow each other on the path, the saddle between them wasn't located. They can differ in conformation or in bonding.", "No rate is given, since the barrier or the vibrations that were calculated don't support one."], "states": {"about": "All of these are r²SCAN+rVV10's, unless a key names another method. An atom's number is its place in the cell, and a bonded neighbour is any atom within about 1.3 times the sum of the covalent radii, which at a saddle can be a mere contact. Energies count from the surface before the step, with any arriving gas far away. An imaginary wavenumber is from DFT's curvature along a direction that the optimiser's model gave, so its size is roughly a lower limit. Stiff vibrations are the harmonic ones above 1300 cm⁻¹, of the atoms around the reacting bonds alone. A slab's gap and edges are those of the whole thin slab at its k-points, surface states and underside included, so they aren't the material's own. Those points omit Γ, so they can overstate even the slab's gap, and serve only to compare states. Where a molecule has no bound empty level, its LUMO is a state of its box. The dipole is the whole cell's, and is positive where its positive end is on top. Bader's charges are left out where their basins were doubtful, and on a slab with covalent bonds between like atoms, where their signs can mislead. Hirshfeld's are on another scale, and are usually several times smaller. ", "in_order": [{"state": "the surface before the step", "is": "a minimum", "lengths_Å": {"Ge49–Ge41": 2.44}, "stiff_vibrations_per_cm": [2106], "bonded_neighbours_Å": {"Ge41": "Ge49 2.44, Ge56 2.45, Ge33 2.47, Ge36 2.47", "Ge49": "F81 1.73, F80 1.75, F83 1.75, Ge41 2.44"}, "hirshfeld_charges_e": {"Ge41": 0.02, "Ge49": 0.47}, "gap_eV": {"r²SCAN+rVV10": 1.48, "HSE06-D3(BJ)": 1.85}, "band_edges_from_the_vacuum_eV": {"r²SCAN+rVV10": {"highest_filled": -5.47, "lowest_empty": -3.99}, "HSE06-D3(BJ)": {"highest_filled": -5.67, "lowest_empty": -3.82}}, "dipole_e_Å": -0.4}, {"state": "the arriving gas", "is": "a molecule of HCl", "lengths_Å": {"Cl85–H86": 1.28}, "stiff_vibrations_per_cm": [2979], "bonded_neighbours_Å": {"Cl85": "H86 1.28", "H86": "Cl85 1.28"}, "hirshfeld_charges_e": {"Cl85": -0.11, "H86": 0.11}, "homo_lumo_gap_eV": {"r²SCAN+rVV10": 7.79, "HSE06-D3(BJ)": 8.3}}, {"state": "the adsorbed complex", "is": "a minimum off the path, the lowest that was found with the gas whole, which may lie at another site", "energy_eV": -0.29, "lengths_Å": {"Cl85–H86": 1.29, "H86–F81": 1.82, "Cl85–F81": 3.09}, "stiff_vibrations_per_cm": [2117, 2765], "bonded_neighbours_Å": {"F81": "Ge49 1.76", "Cl85": "H86 1.29", "H86": "Cl85 1.29"}, "hirshfeld_charges_e": {"F81": -0.2, "Cl85": -0.1, "H86": 0.08}, "gap_eV": {"r²SCAN+rVV10": 1.48, "HSE06-D3(BJ)": 1.85}, "dipole_e_Å": -0.53}, {"state": "the path's start", "is": "a minimum", "energy_eV": -0.22, "lengths_Å": {"Ge49–Cl85": 3.9, "Ge41–H86": 4.38, "Cl85–H86": 1.29, "Ge49–Ge41": 2.47}}, {"state": "saddle 1", "is": "a saddle", "energy_eV": 1.36, "lengths_Å": {"Ge49–Cl85": 2.43, "Ge41–H86": 1.94, "Cl85–H86": 1.85, "Ge49–Ge41": 2.49}, "angles_deg": {"H86–Cl85–Ge49": 69, "Ge41–Ge49–Cl85": 87, "Cl85–H86–Ge41": 127, "Ge49–Ge41–H86": 67}, "imaginary_wavenumber_per_cm": 635, "stiff_vibrations_per_cm": [2104], "bonded_neighbours_Å": {"Ge41": "H86 1.94, Ge36 2.49, Ge49 2.49, Ge33 2.49, Ge56 2.79", "Ge49": "F81 1.74, F80 1.75, F83 1.82, Cl85 2.43, Ge41 2.49", "Cl85": "Ge49 2.43", "H86": "Ge56 1.72, Ge41 1.94"}, "hirshfeld_charges_e": {"Ge41": 0.09, "Ge49": 0.43, "Cl85": -0.11, "H86": -0.03}, "gap_eV": {"r²SCAN+rVV10": 1.37, "HSE06-D3(BJ)": 1.74}, "dipole_e_Å": -0.6, "other_bonds_since_the_reactants": "Ge56–H86 formed"}, {"state": "intermediate 1", "is": "a minimum", "energy_eV": 0.75, "lengths_Å": {"Ge49–Cl85": 2.29, "Ge41–H86": 1.7, "Cl85–H86": 3.13, "Ge49–Ge41": 2.47}, "stiff_vibrations_per_cm": [1767, 2134], "bonded_neighbours_Å": {"Ge41": "H86 1.70, Ge33 2.46, Ge49 2.47, Ge36 2.48", "Ge49": "F81 1.74, F80 1.75, F83 1.85, Cl85 2.29, Ge41 2.47", "Cl85": "Ge49 2.29", "H86": "Ge56 1.66, Ge41 1.70"}, "hirshfeld_charges_e": {"Ge41": 0.12, "Ge49": 0.44, "Cl85": -0.17, "H86": -0.07}, "gap_eV": {"r²SCAN+rVV10": 1.36, "HSE06-D3(BJ)": 1.74}, "dipole_e_Å": -0.62, "other_bonds_since_the_reactants": "Ge56–H86 formed, and Ge41–Ge56 parted"}, {"state": "intermediate 2", "is": "a minimum", "energy_eV": 0.9, "lengths_Å": {"Ge49–Cl85": 2.22, "Ge41–H86": 1.71, "Cl85–H86": 3.5, "Ge49–Ge41": 2.57}, "other_bonds_since_the_reactants": "Ge56–H86 formed, and Ge41–Ge56 parted"}, {"state": "saddle 2", "is": "a saddle", "energy_eV": 1.05, "lengths_Å": {"Ge49–Cl85": 2.1, "Ge41–H86": 1.79, "Cl85–H86": 3.47, "Ge49–Ge41": 3.27}, "angles_deg": {"H86–Cl85–Ge49": 69, "Ge41–Ge49–Cl85": 85, "Cl85–H86–Ge41": 84, "Ge49–Ge41–H86": 77}, "stiff_vibrations_per_cm": [1803, 2090], "bonded_neighbours_Å": {"Ge41": "H86 1.79, Ge33 2.52, Ge36 2.53", "Ge49": "F81 1.71, F83 1.71, F80 1.72, Cl85 2.10", "Cl85": "Ge49 2.10", "H86": "Ge56 1.61, Ge41 1.79"}, "hirshfeld_charges_e": {"Ge41": 0.07, "Ge49": 0.61, "Cl85": -0.04, "H86": -0.08}, "gap_eV": {"r²SCAN+rVV10": 1.39, "HSE06-D3(BJ)": 1.76}, "dipole_e_Å": -0.15, "other_bonds_since_the_reactants": "Ge56–H86 formed, and Ge41–Ge56 parted"}, {"state": "the path's end", "is": "a minimum", "energy_eV": 1.03, "lengths_Å": {"Ge49–Cl85": 2.09, "Ge41–H86": 1.79, "Cl85–H86": 3.49, "Ge49–Ge41": 3.65}, "stiff_vibrations_per_cm": [1735, 2079], "bonded_neighbours_Å": {"Ge41": "H86 1.79, Ge33 2.52, Ge36 2.52", "Ge49": "F81 1.70, F83 1.71, F80 1.71, Cl85 2.09", "Cl85": "Ge49 2.09", "H86": "Ge56 1.62, Ge41 1.79"}, "hirshfeld_charges_e": {"Ge41": 0.08, "Ge49": 0.65, "Cl85": -0.03, "H86": -0.08}, "gap_eV": {"r²SCAN+rVV10": 1.37, "HSE06-D3(BJ)": 1.74}, "dipole_e_Å": 0.0, "other_bonds_since_the_reactants": "Ge56–H86 formed, and Ge41–Ge56 parted"}, {"state": "the surface after the step", "is": "a minimum", "lengths_Å": {"Ge41–H86": 1.8}, "stiff_vibrations_per_cm": [1691, 2079], "bonded_neighbours_Å": {"Ge41": "H86 1.80, Ge33 2.53, Ge36 2.53", "H86": "Ge56 1.63, Ge41 1.80"}, "hirshfeld_charges_e": {"Ge41": 0.1, "H86": -0.07}, "gap_eV": {"r²SCAN+rVV10": 1.36, "HSE06-D3(BJ)": 1.72}, "band_edges_from_the_vacuum_eV": {"r²SCAN+rVV10": {"highest_filled": -4.81, "lowest_empty": -3.44}, "HSE06-D3(BJ)": {"highest_filled": -4.98, "lowest_empty": -3.26}}, "dipole_e_Å": 0.04, "other_bonds_since_the_reactants": "Ge56–H86 formed, and Ge41–Ge56 parted"}, {"state": "the leaving gas", "is": "a molecule of GeClF₃", "lengths_Å": {"Ge49–Cl85": 2.08}, "bonded_neighbours_Å": {"Ge49": "F81 1.70, F83 1.70, F80 1.70, Cl85 2.08", "Cl85": "Ge49 2.08"}, "hirshfeld_charges_e": {"Ge49": 0.68, "Cl85": -0.05}, "homo_lumo_gap_eV": {"r²SCAN+rVV10": 6.64, "HSE06-D3(BJ)": 7.76}}]}, "structures": {"about": "Positions in Å of the reacting groups and the atoms that hold them, with the vacuum along +z. The minima and saddles are r²SCAN+rVV10's. The slab is periodic in its plane, so two bonded atoms may be printed a cell apart.", "the path's start": "Ge33 2.77 5.68 12.71; Ge36 5.74 2.89 12.58; Ge41 4.14 4.08 14.04; Ge49 4.81 5.49 15.95; Ge56 3.26 2.18 15.30; F80 3.59 5.19 17.19; F81 6.19 5.45 17.00; F83 4.54 7.21 15.74; Cl85 5.06 2.83 18.79; H86 4.42 3.88 18.40", "saddle 1": "Ge33 2.72 5.66 12.71; Ge36 5.72 2.88 12.63; Ge41 4.24 4.25 14.09; Ge49 4.68 5.70 16.06; Ge56 3.25 2.00 15.41; F80 3.13 5.71 16.86; F81 5.77 6.58 17.09; F83 4.33 7.19 15.09; Cl85 5.39 3.69 17.24; H86 4.37 3.26 15.76", "saddle 2": "Ge33 2.86 5.63 12.74; Ge36 5.63 2.96 12.63; Ge41 4.59 4.59 14.26; Ge49 4.10 5.86 17.23; Ge56 3.20 1.88 15.50; F80 2.60 5.44 16.52; F81 3.59 6.66 18.66; F83 4.91 7.13 16.41; Cl85 5.28 4.26 17.90; H86 3.51 3.40 15.05", "the path's end": "Ge33 2.87 5.62 12.74; Ge36 5.61 2.94 12.62; Ge41 4.62 4.59 14.24; Ge49 4.06 6.07 17.54; Ge56 3.23 1.90 15.51; F80 2.67 5.62 16.67; F81 3.48 6.88 18.92; F83 4.98 7.22 16.67; Cl85 5.19 4.42 18.15; H86 3.61 3.45 15.19"}, "notes_on_the_results": {"doubts": ["By intermediate 1, Ge41–Ge56 parted too. The equation doesn't show that, and the energies include it.", "By the path's end, Ge56–H86 formed too. The equation doesn't show that, and the energies include it."]}, "run_times": ["search for the lowest product with the learned potential PET-MAD and D3(BJ), 3 runs (82 to 86 atoms): 152 to 267 s each on 16 vCPUs (AMD EPYC).", "relaxations with the learned potential PET-MAD and D3(BJ) (84 atoms): 164 s on 8 vCPUs (AMD EPYC).", "search for the step's paths with the learned potential PET-MAD and D3(BJ) (86 atoms): 1,770 s on 16 vCPUs (AMD EPYC).", "starts for a second search with the learned potential PET-MAD and D3(BJ) (86 atoms): 288 s on 8 vCPUs (AMD EPYC).", "searches for saddles and their ends with a learned potential, and not DFT (86 atoms): 34 s on one shared H100.", "single points on a second search's paths with the learned potential PET-MAD and D3(BJ) (86 atoms): 87 s on 4 vCPUs (AMD EPYC).", "first guesses at the step's saddles with the learned potential PET-MAD and D3(BJ) (86 atoms): 159 s on 16 vCPUs (Intel Xeon).", "relaxations with a learned potential, and not DFT (81 atoms): 11 s on one shared H100.", "checks of the proposed structures with the learned potential PET-MAD and D3(BJ) (86 atoms): 37 s on 8 vCPUs (AMD EPYC).", "single points of a molecule or a capped cluster in HSE06-D3(BJ), ωB97M-V, r²SCAN+rVV10, in a triple-zeta basis, in PySCF, 2 runs (21 to 24 atoms): 184 to 238 s each on 16 vCPUs (AMD EPYC).", "single points of a molecule or a capped cluster in HSE06-D3(BJ), ωB97M-V, r²SCAN+rVV10, in a triple-zeta basis, in PySCF, 2 runs (2 to 5 atoms): 6 to 36 s each on 8 vCPUs (AMD EPYC).", "single points of a molecule or a capped cluster in HSE06-D3(BJ), ωB97M-V, r²SCAN+rVV10, in a triple-zeta basis, in PySCF, 5 runs (26 atoms): 266 to 329 s each on 32 vCPUs (AMD EPYC, Intel Xeon)."]}